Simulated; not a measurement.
{"formula": "Ba3Ho2P4S16", "space_group": "Pbcn", "property": "the gap and the moments in a hybrid functional", "method": {"name": "a hybrid functional, starting from the crystal as relaxed in r²SCAN", "program": "dft", "settings": {"hybrid": "B3LYP"}, "run_in": "B3LYP", "as_run": ["The DFT code calculated the crystal as relaxed in r²SCAN, with no atom moved, in B3LYP, which has 20% exact exchange at every range, with parameters fitted to molecules."], "in_general": "Bands and any moments are made self-consistent in the hybrid from the ground state's magnetic order, with atoms held and without spin–orbit coupling. The less a crystal screens, the more exact exchange it needs. In our tests against 125 nonmagnetic solids' measured gaps, HSE06 was mostly nearer where PBE0 gave under 5 eV, which averaged 0.5 too wide. PBE0 was nearer above. Beyond 6.5 eV both fell short. The DFT code gives the levels and the moments, and our own scripts find the band edges among them.", "caveats": ["The 4f electrons of Ho are held in the core, so these bands lack their levels, some of which may really lie inside a gap.", "Our PAW files hold the 4f electrons of Ho in the core, as those of a trivalent ion, so its 4f moments and levels are left out unless a method treats that shell by name."]}, "notes": ["The DFT code calculated the crystal as relaxed in r²SCAN, with no atom moved, in B3LYP, which has 20% exact exchange at every range, with parameters fitted to molecules.", "The 4f electrons of Ho are held in the core, so these bands lack their levels, some of which may really lie inside a gap."], "values": {"band_gap_by_B3LYP_in_eV": 3.8}, "structure": {"cell": {"a": 19.261, "b": 10.336, "c": 12.676}, "sites": [["Ba", "4c", 0, 0.1171, 0.25], ["Ba", "8d", 0.227, 0.2104, 0.6085], ["Ho", "8d", 0.0732, 0.3721, 0.8874], ["P", "8d", 0.1023, 0.4952, 0.1399], ["P", "8d", 0.131, 0.0638, 0.9514], ["S", "8d", 0.0163, 0.388, 0.0988], ["S", "8d", 0.0321, 0.1209, 0.915], ["S", "8d", 0.0683, 0.3207, 0.6701], ["S", "8d", 0.1471, 0.0705, 0.1123], ["S", "8d", 0.15, 0.1142, 0.3939], ["S", "8d", 0.1515, 0.434, 0.2697], ["S", "8d", 0.1669, 0.4951, 0.514], ["S", "8d", 0.1912, 0.2097, 0.8857]], "relaxed_in": "r²SCAN", "starting_structure": "a measured one from the Crystallography Open Database"}, "notes_on_the_results": {"notes": ["Band gap (B3LYP): 3.80 eV, indirect, from Γ to a point near k = (0.02, 0.27, 0.26). At their nearest, the two edges' k-points lie 0.21 Å⁻¹ apart. The least direct gap is 3.82 eV, at a point near k = (0, 0, 0.17). r²SCAN's own gap is 2.74 eV, and its least direct gap is 2.76 eV. Here k is in the reciprocal axes of the conventional cell."]}, "run_times": {"this_calculation": ["B3LYP single point with band energies (100 atoms, 2 k-points, bands at 2 k-points): 60 min on 32 vCPUs (AMD EPYC)."]}}